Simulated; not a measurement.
{"material": "amorphous SiO₂/largely crystalline HfO₂ with an oxide layer of 50% Nb and 50% Zr, at 10.9×10¹⁴ cations/cm²", "family": "thinner and thicker dipole layers between amorphous silica and largely crystalline hafnia", "design": {"dopant": "Zr", "codopant": "Nb", "share": 50, "cations": 12}, "added_cations_1e14_per_cm2": {"Nb": 5.44, "Zr": 5.44}, "method": "Learned potentials made this structure. NEP89 quenched the two films, and PET-MAD relaxed them, and then, with every mass set to 25 u, melted the middle of the stack at 5000 K, held it at 3200 K for 4.5 ps, cooled it to 1400 K in 9 ps and then to 100 K, and relaxed it. r²SCAN at 500 eV (PAW, Γ point, dipole correction) then relaxed it for up to 12 steps, towards 0.12 eV/Å. Atoms tagged 0 stayed where the potentials put them, and those tagged 2 moved as one body. The undoped stacks' and crystalline oxides' values were calculated beforehand in the DFT code, with the same PAW files. A threshold shift is the vacuum step of a blank, which is the same stack with a layer of HfO₂, less this stack's. The blank's layer has as many cations as this one. What HSE06 adds to the blank is taken from a blank with eight. No cell was tested for whether bonds still join the silica to the hafnia.", "check_against_measurements": "At this dose the method failed its check. With La, Al and Y, mean shifts from the blank were 0.37 V off, where predicting no shift gives 0.29, though the three came out in the measured order. From the stack with no layer, which wasn't the check's zero, they were 0.20 V off. The measured values were interpolated or scaled from other doses, and the other elements and quantities are unchecked at this one. No measured shift was compared for Nb. No measured shift was compared for Zr.", "limits": "There is no silicon channel, gate metal or fixed charge, and the layer was put at the interface by hand. The potentials have no explicit long-range electrostatics. PET-MAD's energies favour large dipoles more than r²SCAN's do, so it probably exaggerates differences between layers. The slab's free faces can set its gap. The melt's height is fixed by an assumed volume for each oxide, which the added thickness mostly repeats.", "note": "This is one small glass. Its step scatters from glass to glass by 0.6 to 1.2 V, depending on the layer, so only the mean of many is a prediction. A state's shares are as the DFT code divides it among the atoms, and another division would give other shares.", "zero_of_the_shifts": "The blank only adds HfO₂ to HfO₂, which should shift nothing, yet its vacuum step lies 0.41 ± 0.05 V from that of the stack with no layer, for an unknown cause. So the zero of these shifts is unsure by about that much, and those from the blank were mostly more negative than the measured ones. This layer's mean shift is negative from the blank and positive from the stack with no layer, so the calculation doesn't show which way it moves a threshold.", "threshold_shift_of_all_cells_V": {"mean": -0.252, "standard_error": 0.07, "cells": 127, "mean_from_the_stack_with_no_layer": 0.148}, "r2SCAN": {"vacuum_step_hafnia_less_silica_eV": -2.75, "slab_gap_eV": 2.742, "highest_filled_state_shares": {"O": 0.96, "Si": 0.03, "Hf": 0.0, "Zr": 0.01, "Nb": 0.0}, "lowest_empty_state_shares": {"O": 0.31, "Si": 0.0, "Hf": 0.06, "Zr": 0.03, "Nb": 0.61}, "threshold_shift_V": 0.947, "largest_force_left_eV_per_angstrom": 0.114, "dopants": {"Nb": {"effective_coordination_number": 4.6, "oxygen_bond_angstrom": 1.919, "share_of_its_oxygens_on_Si": 0.18, "share_of_its_oxygens_on_Hf": 0.57}, "Zr": {"effective_coordination_number": 4.6, "oxygen_bond_angstrom": 2.044, "share_of_its_oxygens_on_Si": 0.5, "share_of_its_oxygens_on_Hf": 0.23}}, "Si_O_Si_bridges": 39, "oxygens_on_one_Si": 18, "O_O_bonds": 0}, "structure_from_the_learned_potentials": {"cell_angstrom": [10.5, 10.5, 31.0], "elements": "O O Si O O O O O O Si Si O Si Si Si O O O Si O O O Si O O O Si Si O O Si O O O Si O Si O O Si O O O O O Si O Si O Si Si O O Si Si Si O O O O O Si O O O O Si Si O O O O Hf Hf O Hf O O Hf O Hf O O Hf Hf O Hf O Hf O O O O O O Hf O O O O O Hf O Hf O O Hf Hf O O Hf O O O O O O O O O Hf O O O O Hf O O Hf Hf Hf O O Hf O Hf Hf O O O O O Hf O O Zr Nb O O O O Zr O Nb Zr O O O O O Nb O O O Zr O Nb O O O Nb O O O O O O O O Zr Nb O Zr", "tags": "100001000111110101000100000111101001000111011101100111001001000100101010111212121111222121222211111122111121212122212122121122121111222222221122111111111111111111111111111111111111111", "positions_angstrom": [[5.224, 4.409, 10.181], [2.27, 1.735, 8.395], [4.449, 5.534, 6.197], [8.019, 7.15, 5.205], [8.524, 3.012, 6.429], [0.832, 6.838, 10.803], [5.318, 6.712, 5.456], [0.569, 9.319, 8.645], [6.514, 10.289, 7.695], [1.86, 1.736, 9.938], [3.217, 6.22, 13.443], [5.549, 8.718, 9.541], [9.79, 5.536, 15.685], [0.268, 10.39, 11.75], [6.81, 8.898, 8.512], [7.698, 1.56, 13.075], [5.598, 1.404, 5.832], [8.31, 9.026, 9.129], [6.651, 0.181, 6.097], [6.735, 7.722, 7.402], [9.37, 0.597, 7.848], [3.75, 9.316, 11.414], [8.494, 4.187, 7.542], [1.124, 5.967, 8.32], [9.398, 8.479, 6.896], [2.342, 7.92, 7.174], [1.857, 1.486, 6.807], [9.834, 3.444, 10.171], [3.264, 1.761, 10.717], [4.177, 6.054, 12.121], [8.834, 1.311, 11.992], [7.057, 4.287, 8.242], [1.235, 3.644, 18.039], [2.818, 5.676, 6.103], [5.484, 4.293, 8.587], [0.82, 5.584, 16.296], [4.62, 2.615, 6.33], [8.17, 0.663, 5.66], [8.886, 5.684, 7.126], [3.933, 8.821, 9.875], [1.065, 0.438, 10.49], [3.16, 7.401, 9.655], [1.88, 10.378, 6.575], [3.822, 5.368, 14.685], [9.049, 7.486, 12.951], [1.921, 6.326, 9.762], [4.791, 5.529, 7.792], [1.03, 9.802, 16.694], [5.003, 1.194, 12.641], [1.972, 9.331, 7.808], [1.638, 6.504, 6.854], [8.795, 2.303, 10.744], [9.064, 7.041, 15.767], [3.984, 4.742, 11.185], [9.27, 1.555, 6.525], [6.573, 7.714, 5.783], [2.682, 4.95, 10.242], [0.367, 1.914, 6.248], [4.869, 4.063, 5.597], [1.443, 0.883, 17.128], [4.868, 2.918, 7.931], [9.285, 6.987, 6.243], [3.149, 9.836, 8.8], [8.812, 4.603, 16.708], [9.59, 3.572, 8.57], [6.321, 9.27, 5.31], [3.622, 1.98, 12.274], [9.541, 9.507, 8.152], [0.867, 2.948, 10.314], [3.066, 2.214, 6.01], [9.606, 4.71, 11.112], [0.346, 6.641, 5.852], [3.795, 1.73, 20.707], [8.944, 1.659, 20.851], [0.166, 8.474, 21.582], [3.176, 0.744, 24.258], [6.664, 8.42, 22.061], [8.426, 9.836, 23.779], [4.869, 8.967, 21.583], [6.675, 7.431, 25.793], [1.431, 10.087, 21.568], [5.468, 2.864, 21.037], [10.378, 5.794, 22.186], [4.993, 6.208, 18.43], [10.176, 5.992, 24.269], [3.172, 4.617, 25.743], [8.43, 3.327, 25.366], [3.097, 0.579, 22.226], [4.928, 8.578, 25.363], [6.594, 5.401, 22.121], [1.428, 7.108, 23.977], [4.925, 1.862, 23.972], [4.927, 7.11, 23.975], [3.174, 9.868, 25.726], [5.676, 4.172, 17.793], [8.472, 9.049, 21.648], [9.997, 9.603, 17.236], [7.232, 9.146, 17.33], [2.063, 8.76, 17.292], [1.543, 2.175, 20.624], [10.175, 7.43, 25.792], [3.176, 5.991, 24.269], [4.793, 7.889, 19.786], [1.22, 3.888, 21.794], [4.748, 10.45, 20.311], [10.154, 0.552, 22.021], [6.675, 5.994, 24.266], [3.414, 9.108, 18.742], [10.18, 2.177, 25.786], [7.071, 6.241, 18.276], [8.426, 8.581, 25.364], [1.308, 5.106, 20.256], [8.431, 4.586, 23.786], [1.43, 1.861, 23.967], [1.422, 9.833, 23.779], [7.516, 0.616, 21.664], [6.678, 9.873, 25.735], [10.073, 6.764, 18.438], [4.932, 9.834, 23.78], [10.181, 4.62, 25.744], [1.581, 6.976, 21.336], [3.176, 2.174, 25.793], [3.225, 3.323, 21.983], [7.302, 2.198, 17.761], [4.922, 4.584, 23.787], [4.926, 3.327, 25.368], [8.118, 4.028, 19.816], [6.677, 4.62, 25.737], [1.318, 5.857, 18.326], [8.507, 5.22, 21.462], [8.477, 7.83, 18.612], [3.099, 5.844, 22.205], [8.425, 7.11, 23.975], [10.178, 0.742, 24.26], [6.676, 2.18, 25.789], [1.426, 8.577, 25.364], [6.676, 0.745, 24.261], [3.179, 7.428, 25.795], [10.176, 9.871, 25.734], [8.428, 1.861, 23.973], [9.72, 5.067, 14.174], [2.852, 8.528, 21.769], [1.429, 3.326, 25.365], [1.426, 4.582, 23.784], [1.47, 3.195, 14.995], [0.737, 1.49, 14.644], [6.291, 0.414, 13.779], [9.893, 1.565, 19.027], [3.82, 3.577, 12.337], [2.066, 10.386, 19.662], [1.71, 5.723, 13.171], [10.385, 5.999, 12.397], [9.719, 3.324, 21.682], [8.182, 8.148, 14.428], [2.788, 4.312, 15.905], [4.565, 5.248, 20.092], [9.597, 1.654, 15.78], [6.847, 9.384, 13.095], [3.244, 5.504, 17.592], [4.576, 7.861, 17.236], [4.816, 4.486, 21.707], [2.549, 1.23, 13.253], [1.068, 9.314, 12.56], [6.503, 0.682, 15.785], [5.087, 1.945, 17.378], [4.559, 10.415, 17.534], [5.572, 9.116, 16.265], [10.371, 1.332, 12.728], [2.173, 7.377, 19.456], [9.157, 10.275, 11.475], [7.547, 4.14, 18.014], [1.274, 10.03, 15.095], [8.436, 7.033, 20.607], [4.666, 9.9, 14.69], [4.084, 2.732, 16.003], [8.587, 9.511, 19.747], [8.644, 9.829, 14.949], [3.192, 7.752, 13.905], [6.415, 7.813, 15.126], [8.471, 0.46, 16.782], [1.252, 1.954, 18.68], [3.536, 2.156, 18.755], [2.995, 9.536, 13.232]]}, "structure_after_r2SCAN": {"cell_angstrom": [10.5, 10.5, 31.0], "elements": "O O Si O O O O O O Si Si O Si Si Si O O O Si O O O Si O O O Si Si O O Si O O O Si O Si O O Si O O O O O Si O Si O Si Si O O Si Si Si O O O O O Si O O O O Si Si O O O O Hf Hf O Hf O O Hf O Hf O O Hf Hf O Hf O Hf O O O O O O Hf O O O O O Hf O Hf O O Hf Hf O O Hf O O O O O O O O O Hf O O O O Hf O O Hf Hf Hf O O Hf O Hf Hf O O O O O Hf O O Zr Nb O O O O Zr O Nb Zr O O O O O Nb O O O Zr O Nb O O O Nb O O O O O O O O Zr Nb O Zr", "tags": "100001000111110101000100000111101001000111011101100111001001000100101010111212121111222121222211111122111121212122212122121122121111222222221122111111111111111111111111111111111111111", "positions_angstrom": [[5.264, 4.424, 10.177], [2.27, 1.735, 8.395], [4.449, 5.534, 6.197], [8.019, 7.15, 5.205], [8.524, 3.012, 6.429], [0.868, 6.891, 10.774], [5.318, 6.712, 5.456], [0.569, 9.319, 8.645], [6.514, 10.289, 7.695], [1.927, 1.735, 9.941], [3.382, 6.268, 13.427], [5.559, 8.73, 9.551], [10.17, 5.625, 15.708], [0.392, 10.405, 11.788], [6.81, 8.898, 8.512], [7.892, 1.641, 13.159], [5.598, 1.404, 5.832], [8.311, 9.03, 9.136], [6.651, 0.181, 6.097], [6.735, 7.722, 7.402], [9.37, 0.597, 7.848], [3.784, 9.338, 11.418], [8.494, 4.187, 7.542], [1.124, 5.967, 8.32], [9.398, 8.479, 6.896], [2.342, 7.92, 7.174], [1.857, 1.486, 6.807], [9.89, 3.442, 10.158], [3.367, 1.813, 10.653], [4.317, 6.102, 12.091], [8.982, 1.357, 12.034], [7.057, 4.287, 8.242], [1.769, 3.76, 17.988], [2.818, 5.676, 6.103], [5.484, 4.293, 8.587], [1.211, 5.692, 16.29], [4.62, 2.615, 6.33], [8.17, 0.663, 5.66], [8.886, 5.684, 7.126], [3.947, 8.837, 9.869], [1.21, 0.407, 10.526], [3.192, 7.41, 9.65], [1.88, 10.378, 6.575], [4.017, 5.393, 14.634], [9.213, 7.484, 12.936], [1.952, 6.346, 9.741], [4.791, 5.529, 7.792], [1.428, 9.936, 16.713], [5.195, 1.248, 12.512], [1.972, 9.331, 7.808], [1.638, 6.504, 6.854], [8.869, 2.306, 10.763], [9.41, 7.114, 15.791], [4.042, 4.791, 11.177], [9.27, 1.555, 6.525], [6.573, 7.714, 5.783], [2.708, 4.985, 10.272], [0.367, 1.914, 6.248], [4.869, 4.063, 5.597], [1.84, 1.0, 17.161], [4.868, 2.918, 7.931], [9.285, 6.987, 6.243], [3.149, 9.836, 8.8], [9.275, 4.685, 16.799], [9.59, 3.572, 8.57], [6.321, 9.27, 5.31], [3.793, 2.016, 12.185], [9.541, 9.507, 8.152], [0.916, 2.929, 10.316], [3.066, 2.214, 6.01], [9.704, 4.704, 11.121], [0.346, 6.641, 5.852], [4.322, 1.88, 20.697], [9.41, 1.855, 20.907], [0.687, 8.64, 21.557], [3.719, 0.881, 24.249], [7.177, 8.552, 22.044], [8.969, 9.973, 23.771], [5.396, 9.129, 21.537], [7.218, 7.568, 25.784], [1.943, 10.258, 21.568], [6.004, 3.018, 21.006], [10.923, 5.952, 22.184], [5.45, 6.314, 18.399], [10.719, 6.129, 24.261], [3.715, 4.754, 25.734], [8.972, 3.464, 25.357], [3.645, 0.714, 22.216], [5.47, 8.716, 25.355], [7.134, 5.527, 22.119], [1.97, 7.245, 23.968], [5.468, 1.999, 23.964], [5.469, 7.247, 23.966], [3.717, 10.005, 25.717], [6.127, 4.287, 17.756], [8.984, 9.172, 21.628], [10.383, 9.737, 17.226], [7.62, 9.216, 17.291], [2.471, 8.907, 17.32], [2.118, 2.342, 20.641], [10.717, 7.567, 25.783], [3.719, 6.128, 24.261], [5.292, 8.034, 19.781], [1.779, 4.05, 21.782], [5.264, 10.612, 20.268], [10.669, 0.726, 22.023], [7.218, 6.131, 24.258], [3.857, 9.224, 18.759], [10.723, 2.314, 25.777], [7.533, 6.321, 18.311], [8.969, 8.718, 25.356], [1.787, 5.249, 20.221], [8.974, 4.723, 23.778], [1.973, 1.998, 23.959], [1.964, 9.97, 23.77], [8.006, 0.76, 21.728], [7.221, 10.01, 25.727], [10.568, 6.962, 18.442], [5.474, 9.971, 23.771], [10.724, 4.757, 25.735], [2.09, 7.129, 21.31], [3.719, 2.311, 25.784], [3.782, 3.468, 22.007], [7.725, 2.28, 17.744], [5.465, 4.721, 23.778], [5.468, 3.464, 25.359], [8.592, 4.099, 19.868], [7.22, 4.757, 25.729], [1.788, 5.999, 18.295], [9.046, 5.348, 21.458], [8.931, 7.953, 18.588], [3.595, 5.973, 22.187], [8.968, 7.248, 23.966], [10.721, 0.879, 24.251], [7.219, 2.317, 25.78], [1.969, 8.714, 25.355], [7.219, 0.882, 24.252], [3.722, 7.565, 25.787], [10.718, 10.008, 25.726], [8.97, 1.998, 23.964], [10.008, 5.107, 14.225], [3.363, 8.688, 21.702], [1.972, 3.463, 25.357], [1.969, 4.719, 23.776], [1.812, 3.261, 14.992], [1.047, 1.595, 14.57], [6.435, 0.488, 13.722], [10.426, 1.751, 19.146], [3.912, 3.612, 12.317], [2.544, 10.564, 19.657], [1.881, 5.801, 13.106], [10.531, 5.996, 12.372], [10.279, 3.484, 21.716], [8.493, 8.197, 14.447], [3.148, 4.318, 15.951], [5.064, 5.398, 20.087], [9.942, 1.751, 15.744], [7.1, 9.487, 13.112], [3.699, 5.62, 17.563], [4.966, 7.978, 17.26], [5.352, 4.629, 21.697], [2.756, 1.26, 13.193], [1.166, 9.348, 12.656], [6.826, 0.717, 15.743], [5.533, 2.031, 17.343], [4.96, 10.521, 17.527], [5.925, 9.229, 16.248], [10.543, 1.388, 12.718], [2.682, 7.492, 19.43], [9.281, 10.313, 11.529], [7.987, 4.218, 18.053], [1.658, 10.165, 15.109], [8.956, 7.15, 20.612], [4.918, 9.974, 14.688], [4.517, 2.803, 15.969], [9.011, 9.624, 19.733], [9.06, 9.866, 14.899], [3.381, 7.788, 13.947], [6.723, 7.89, 15.128], [8.821, 0.52, 16.679], [1.749, 2.081, 18.702], [4.032, 2.29, 18.75], [3.113, 9.558, 13.267]]}, "run_times": ["melt and quench of 2 cells with the learned potential PET-MAD, 64 runs (183 atoms): 2,606 to 5,944 s each on 4 vCPUs (AMD EPYC, Intel Xeon).", "r²SCAN relaxation, 127 runs (183 atoms): 111 to 763 s each on 16 vCPUs (AMD EPYC, Intel Xeon).", "HSE06 single point, 4 runs (183 atoms): 611 to 882 s each on 16 vCPUs (AMD EPYC, Intel Xeon)."]}